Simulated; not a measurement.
{"formula": "LiCdAs", "space_group": "F-43m", "property": "second-order optical susceptibility", "method": {"name": "r²SCAN perturbation theory to third order, for the electrons at low frequency with the ions held", "program": "The DFT code, with our own scripts for the figures over directions", "known_error": "The error of these figures isn't known, since our tests against measurement counted no such run."}, "notes": ["The response has local fields but no excitons, and keeps r²SCAN's own gap, which is about 0.4 eV on its k-mesh, though a mesh can miss the band edges.", "A direction in square brackets is a lattice vector's."], "caution": "Some of these results are doubtful; see the notes after them.", "values": {"powder_d_pm_per_V": null, "largest_d_with_pump_and_harmonic_polarised_alike_pm_per_V": null}, "structure": {"cell": {"a": 6.278}, "sites": [["Li", "4a", 0, 0, 0], ["Cd", "4b", 0.5, 0.5, 0.5], ["As", "4c", 0.25, 0.25, 0.25]], "relaxed_in": "r²SCAN", "starting_structure": "a calculated one from the Materials Project"}, "ground_state": {"method": "r²SCAN", "program": "dft", "energy_above_hull_meV_per_atom": 0, "magnetic_order": "none"}, "notes_on_the_results": {"notes": ["This run failed a check, so its figures are only in these notes, as calculated, and aren't given as values. In r²SCAN the least direct gap is only 0.44 eV, under our limit of 0.7 eV, below which a response of third order depends strongly on the gap, and may not be converged.", "d = χ⁽²⁾/2 in pm/V, with x, y and z along a, b and c: d₁₄ = −270, and symmetry gives the rest.", "Kurtz and Perry's root mean square over orientations, as for a powder, is 229 pm/V. With the pump and its harmonic polarised alike, d reaches 312 pm/V, along [111].", "The electrons' refractive index at low frequency is 3.405. Miller's ratio, the powder's d over the cube of the mean susceptibility of 10.6, is 0.192 pm/V. The run bounds its own numerical error at 0.05 pm/V in an entry of d.", "The remaining notes are on the crystal's structure and ground state.", "Learned potentials relaxed some other structures of this formula and put them higher, and DFT didn't calculate them, so one may still be lower.", "In r²SCAN, a gap as narrow as this crystal's is often half the real one, or less."]}, "run_times": {"this_property": ["r²SCAN DFPT Raman tensors and χ⁽²⁾ with their ground state (3 atoms, 5×5×5 k-mesh, 10×10×10 k-mesh for the density and further k-points of its own for the field's response): 56 s on 16 vCPUs (AMD EPYC)."]}}